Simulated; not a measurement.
{"formula": "La5MgRe3O16", "space_group": "P-1", "property": "Bader charges", "method": {"name": "r²SCAN, with Bader's analysis of the density", "program": "our DFT code", "known_error": "In our tests on over 100 crystals, our DFT code's and VASP's mean charges of an element differed by 0.01 e in the median, and by about 0.3 e at most, in perchlorates, where our DFT code's match a calculation with all the electrons."}, "notes": ["Sites are numbered by element in the order of the structure's list, and are given only where an element's atoms differ by 0.05 e or more.", "A Bader charge is not an oxidation state: in a salt it's usually smaller, and in an alloy it also counts how the atoms share the space.", "Our own script averages the atoms' charges, and gives any maximum of the density on a bond between two like atoms of a non-metal or metalloid to those atoms.", "The values leave out spin–orbit coupling.", "The remaining notes are on the crystal's structure and ground state.", "The magnetic orders were compared without spin–orbit coupling, which is strong on Re, and can change which is lowest.", "r²SCAN can choose the wrong magnetic order, or give one to a crystal that really has none."], "caution": "The crystal's structure or ground state is in some doubt; see the notes after the results.", "values": {"mean_charges_e": {"La": 2.2, "Mg": 1.76, "Re": 2.44, "O": -1.25}, "charges_of_unlike_sites_e": {"La1": 2.27, "La2": 2.17, "La3": 2.18, "Re1": 2.5, "Re2": 2.42, "O1": -1.22, "O2": -1.32, "O3": -1.24, "O4": -1.19, "O5": -1.36, "O6": -1.2, "O7": -1.14, "O8": -1.36}, "mean_basin_volumes_Å3": {"La": 17.7, "Mg": 4.5, "Re": 9.8, "O": 12.5}}, "structure": {"cell": {"a": 5.637, "b": 5.638, "c": 10.17, "alpha": 93.47, "beta": 93.28, "gamma": 90.87}, "sites": [["La", "1a", 0, 0, 0], ["La", "2i", 0.0325, 0.5066, 0.7036], ["La", "2i", 0.4857, 0.9738, 0.3036], ["Mg", "1h", 0.5, 0.5, 0.5], ["Re", "1b", 0, 0, 0.5], ["Re", "2i", 0.4447, 0.4439, 0.105], ["O", "2i", 0.0726, 0.0742, 0.6847], ["O", "2i", 0.1917, 0.28, 0.4639], ["O", "2i", 0.2249, 0.2207, 0.1749], ["O", "2i", 0.2289, 0.6956, 0.1341], ["O", "2i", 0.2961, 0.8002, 0.499], ["O", "2i", 0.2975, 0.7647, 0.8655], ["O", "2i", 0.3099, 0.3051, 0.935], ["O", "2i", 0.4581, 0.4577, 0.6987]], "relaxed_in": "r²SCAN", "starting_structure": "a measured one from the Crystallography Open Database"}, "ground_state": {"method": "r²SCAN", "program": "our DFT code", "energy_above_hull_meV_per_atom": 9, "magnetic_order": "antiferromagnetic"}, "notes_on_the_results": {"notes": ["The remaining notes are on the crystal's structure and ground state.", "Without a U, the gap in r²SCAN of a compound with moments on an open d shell can be several times too narrow."]}, "run_times": {"this_property": ["Our DFT code, r²SCAN single point with Bader charges (50 atoms, 64 k-points, spin-polarised): 4.2 min on 16 vCPUs (AMD EPYC)."]}}